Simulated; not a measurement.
{"formula": "Sr(OH)Cl·4H2O", "space_group": "P-1", "property": "effective masses", "method": {"name": "r²SCAN+rVV10 without spin–orbit coupling or phonons, as the bare bands' conductivity masses, averaged over each edge's carriers at 300 K", "program": "The DFT code and BoltzTraP2 26.3.1", "known_error": "We have no test on bands as narrow as its holes', whose masses depend strongly on the functional, and whose real carriers often hop as small polarons, while in our tests the electrons' masses of 12 semiconductors were 8% off HSE06's."}, "notes": ["A carrier's mass is the harmonic mean over directions.", "The distance to the next band is the least at one k-point, among the states within 0.1 eV of the edge.", "Coordinates of k are in the reciprocal axes of the conventional cell.", "The remaining notes are on the crystal's structure and ground state.", "The gap in r²SCAN+rVV10 is typically 20 to 30% too narrow, by our tests."], "values": {"electron_mass_mₑ": 0.52, "electron_masses_by_direction_mₑ": {"at 14° from [101]": 0.48, "at 2° from [10−1]": 0.51, "at 4° from the normal to the ac plane": 0.59}, "electron_mass_within_layers_mₑ": 0.5, "electron_density_of_states_mass_mₑ": 0.52, "effective_density_of_conduction_states_at_300_K_per_cm3": 9.4e+18, "conduction_bottom_at": "Γ", "distance_to_the_next_conduction_band_eV": 2.1, "hole_mass_mₑ": 13, "hole_masses_by_direction_mₑ": {"at 6° from c": 6.2, "at 17° from [110]": 22, "at 7° from [1−10]": 46}, "hole_mass_within_layers_mₑ": 10, "hole_density_of_states_mass_mₑ": 16, "effective_density_of_valence_states_at_300_K_per_cm3": 1.7e+21, "valence_top_at": "near k = (0.39, 0.11, 0.14)", "distance_to_the_next_valence_band_eV": 0.01}, "structure": {"cell": {"a": 5.94, "b": 7.181, "c": 7.618, "alpha": 89.89, "beta": 72.02, "gamma": 88.76}, "sites": [["Sr", "2i", 0.1729, 0.4488, 0.2158], ["O", "2i", 0.1449, 0.6656, 0.9354], ["O", "2i", 0.1786, 0.669, 0.4989], ["O", "2i", 0.1943, 0.3123, 0.6844], ["O", "2i", 0.4611, 0.3272, 0.903], ["O", "2i", 0.4789, 0.2997, 0.351], ["H", "2i", 0.1123, 0.7931, 0.9797], ["H", "2i", 0.1179, 0.1914, 0.7033], ["H", "2i", 0.153, 0.7935, 0.4576], ["H", "2i", 0.2947, 0.674, 0.8275], ["H", "2i", 0.3053, 0.3112, 0.5523], ["H", "2i", 0.3152, 0.682, 0.5501], ["H", "2i", 0.365, 0.3193, 0.8169], ["H", "2i", 0.4626, 0.7952, 0.1031], ["H", "2i", 0.4549, 0.1701, 0.3283], ["Cl", "2i", 0.1633, 0.0084, 0.2125]], "relaxed_in": "r²SCAN+rVV10", "starting_structure": "a calculated one from the Materials Project"}, "ground_state": {"method": "r²SCAN+rVV10", "program": "dft", "energy_above_hull_meV_per_atom": 0, "magnetic_order": "none"}, "notes_on_the_results": {"notes": ["The valence band comes within 0.02 eV of its top at Γ too."]}, "run_times": {"this_property": ["r²SCAN+rVV10 single point with band energies, 6 runs (32 atoms, 36 k-points): from 6 s (bands at 1 k-point) to 18 s (bands at 301 k-points) on 16 vCPUs (AMD EPYC), summing to 83 s.", "BoltzTraP2, band interpolation and Boltzmann transport (32 atoms, 9 bands, 617 irreducible k-points): 11 s on 4 vCPUs (AMD EPYC).", "Together these used 23 vCPU-minutes."]}}